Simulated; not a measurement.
{"formula": "K2UCl6", "space_group": "P-1", "property": "effective masses", "method": {"name": "r²SCAN+U without spin–orbit coupling or phonons, as the bare bands' conductivity masses, averaged over each edge's carriers at 300 K", "program": "The DFT code and BoltzTraP2 26.3.1"}, "notes": ["A carrier's mass is the harmonic mean over directions.", "The distance to the next band is the least at one k-point, among the states within 0.1 eV of the edge.", "A density-of-states mass is that of one band with both spins which would hold as many carriers.", "The moments are held in their order, which a real crystal may have lost at 300 K. Another order, even of nearly the same energy, can halve or double a heavy mass.", "Values are capped at 50 mₑ. A heavier mass is only rough, and the interpolation's noise can make it far too light.", "These masses can depend strongly on the U, and with the same U two codes differed by a quarter in one of our tests. Real carriers in such a crystal may hop as small polarons, which are left out.", "In reality an actinide's 5f bands are much changed by spin–orbit coupling and by correlation, which are left out, so the figures for any edge that is made of them are only a rough guide.", "Coordinates of k are in the reciprocal axes of the conventional cell.", "The remaining notes are on the crystal's structure and ground state.", "The ground state's moments on uranium are the spins alone, without the orbital moments that spin–orbit coupling brings. The real moments on uranium, and their order, may be quite different, or they may vanish.", "An order of f orbitals can distort a crystal far more here than it really does.", "In our tests on UO₂, CeO₂ and CeF₃, the gap in r²SCAN+U was about 1 to 3 eV too narrow (against the measured gaps in Chen and Kaltsoyannis, J. Phys. Chem. C 126, 11426, 2022; Lukens et al., Chemical Science, 2023; and Itoh et al., Journal of Luminescence, 2009).", "With spin–orbit coupling a gap in r²SCAN+U is usually too narrow, so it needn't be nearer the real one than the gap without.", "r²SCAN+U can choose the wrong magnetic order, or give one to a crystal that really has none."], "caution": "Some of these results are doubtful; see the notes after them.", "values": {"electron_mass_mₑ": 31, "electron_masses_by_direction_mₑ": {"at 10° from [1−10]": 12, "at 20° from [110]": "over 50", "normal to the ab plane": "over 50"}, "electron_density_of_states_mass_mₑ": 11, "effective_density_of_conduction_states_at_300_K_per_cm3": 9.8e+20, "conduction_bottom_at": "zone-boundary point k = (0, 0.5, 0)", "distance_to_the_next_conduction_band_of_its_spin_eV": 0.03, "distance_to_the_conduction_bottom_of_the_other_spin_eV": 0.92, "hole_mass_mₑ": "over 50", "hole_masses_by_direction_mₑ": {"at 3° from a": 25, "at 23° from [10−1]": "over 50", "at 4° from the normal to the ac plane": "over 50"}, "hole_density_of_states_mass_mₑ": 14, "effective_density_of_valence_states_at_300_K_per_cm3": 1.3e+21, "valence_top_at": "zone-boundary point k = (0.5, −0.5, 0)", "distance_to_the_next_valence_band_of_its_spin_eV": 0.04, "distance_to_the_valence_top_of_the_other_spin_eV": 1.49}, "structure": {"cell": {"a": 6.381, "b": 7.552, "c": 7.636, "alpha": 60.4, "beta": 65.81, "gamma": 80.97}, "sites": [["K", "2i", 0.1574, 0.6738, 0.6144], ["U", "1a", 0, 0, 0], ["Cl", "2i", 0.2235, 0.0738, 0.1815], ["Cl", "2i", 0.2289, 0.6789, 0.0012], ["Cl", "2i", 0.2805, 0.2538, 0.5935]], "relaxed_in": "r²SCAN+U (U = 1 eV on uranium)", "starting_structure": "a calculated one, made by putting other elements into a structure from the Materials Project or the Crystallography Open Database and relaxing it with the learned potential PET-OMat"}, "ground_state": {"method": "r²SCAN+U", "program": "dft", "energy_above_hull_meV_per_atom": 9, "magnetic_order": "ferromagnetic", "kind_of_order_is_decided_in_this_method": false}, "notes_on_the_results": {"notes": ["Electrons, whose edge lies at the zone-boundary point k = (0, 0.5, 0): 12.5 mₑ at 10° from [1−10], 84 at 20° from [110] and 270 normal to the ab plane, with a harmonic mean of 31.3. Their density-of-states mass, that of one band with both spins which would hold as many carriers as all their valleys do, is 11.5 mₑ. At the edge's own wavevector, the next band of its spin lies 0.12 eV higher. Among the states within 0.1 eV of the edge, that vertical distance falls to about 0.03 eV. The other spin's edge lies about 0.92 eV higher.", "Holes, whose edge lies at the zone-boundary point k = (0.5, −0.5, 0): 24.9 mₑ at 3° from a, 120 at 23° from [10−1] and 220 at 4° from the normal to the ac plane, with a harmonic mean of 57. Their density-of-states mass, that of one band with both spins which would hold as many carriers as all their valleys do, is 14.1 mₑ. At the edge's own wavevector, the next band of its spin lies 0.12 eV lower. Among the states within 0.1 eV of the edge, that vertical distance falls to about 0.04 eV. The other spin's edge lies about 1.49 eV lower.", "HSE06 puts the conduction bottom at zone-boundary point k = (0, 0.5, 0.5), so the electrons' masses may differ from these.", "HSE06 puts the valence top at zone-boundary point k = (0.5, 0, 0.5), so the holes' masses may differ from these.", "The gap of these bands, 1.90 eV, is well under HSE06's, 3.24, so their edges may be other states than the real ones, or have other shapes.", "The remaining notes are on the crystal's structure and ground state.", "The crystal's relaxation moved far from the starting structure.", "The crystal's relaxation began in space group C2/m with 9 atoms in the primitive cell, and didn't keep that symmetry.", "The crystal lies 9 meV per atom above another structure of this formula, one from Alexandria in space group P2_1/c.", "The magnetic order is undecided, since the lowest states are too close to rank with confidence."], "on_the_method": {"known_error": "We have no test on magnets or on bands as narrow as its electrons' and holes', whose masses depend strongly on the functional and the U, and whose real carriers often hop as small polarons."}}, "run_times": {"this_property": ["r²SCAN+U single point with band energies, 5 runs (9 atoms, 160 k-points, spin-polarised): from 32 s (bands at 1 k-point) to 2.3 min (bands at 320 k-points) on 16 vCPUs, summing to 5.9 min.", "BoltzTraP2, band interpolation and Boltzmann transport (9 atoms, 5 bands, 158 irreducible k-points): 4 s on 4 vCPUs (AMD EPYC).", "Together these used 94 vCPU-minutes."]}}